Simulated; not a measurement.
{"formula": "Ca2VWO6", "space_group": "I4/m", "property": "effective masses", "method": {"name": "r²SCAN+U without spin–orbit coupling or phonons, as the bare bands' conductivity masses, averaged over each edge's carriers at 300 K", "program": "The DFT code and BoltzTraP2 26.3.1"}, "notes": ["A carrier's mass is the harmonic mean over directions.", "The distance to the next band is the least at one k-point, among the states within 0.1 eV of the edge.", "The masses are averaged over magnetic domains.", "Spin–orbit coupling on its heavy atoms can change the masses markedly.", "The moments are held in their order, which a real crystal may have lost at 300 K. Another order, even of nearly the same energy, can halve or double a heavy mass.", "Values are capped at 50 mₑ. A heavier mass is only rough, and the interpolation's noise can make it far too light.", "These masses can depend strongly on the U, and with the same U two codes differed by a quarter in one of our tests. Real carriers in such a crystal may hop as small polarons, which are left out.", "The remaining notes are on the crystal's structure and ground state.", "The gap in r²SCAN+U may be too narrow, but a U on Mo or W can also open a gap in a crystal that is really a metal.", "The magnetic orders were compared without spin–orbit coupling, which is strong on W, and can change which is lowest.", "r²SCAN+U can choose the wrong magnetic order, or give one to a crystal that really has none."], "caution": "Some of these results are doubtful; see the notes after them.", "structure": {"cell": {"a": 5.451, "c": 7.818}, "sites": [["Ca", "4d", 0, 0.5, 0.25], ["V", "2a", 0, 0, 0], ["W", "2b", 0, 0, 0.5], ["O", "4e", 0, 0, 0.2572], ["O", "8h", 0.1869, 0.3097, 0]], "relaxed_in": "r²SCAN+U (U = 1 eV on V and 3 eV on W)", "starting_structure": "a calculated one from the Open Quantum Materials Database"}, "values": {"electron_mass_mₑ": 4.2, "electron_masses_by_direction_mₑ": {"in the ab plane": 2.8, "along c": "over 50"}, "electron_density_of_states_mass_mₑ": 9.1, "effective_density_of_conduction_states_at_300_K_per_cm3": 6.9e+20, "distance_to_the_next_conduction_band_of_its_spin_eV": 0.07, "hole_mass_mₑ": 3.1, "hole_masses_by_direction_mₑ": {"in the ab plane": 2.1, "along c": 46}, "hole_density_of_states_mass_mₑ": 9.6, "effective_density_of_valence_states_at_300_K_per_cm3": 7.4e+20, "distance_to_the_next_valence_band_of_its_spin_eV": 0.01}, "ground_state": {"method": "r²SCAN+U", "program": "dft", "energy_above_hull_meV_per_atom": 37, "magnetic_order": "antiferromagnetic"}, "notes_on_the_results": {"notes": ["Electrons: 2.82 mₑ in the ab plane and 92 along c, with a harmonic mean of 4.17. Their density-of-states mass, with all bands and valleys, is 9.11 mₑ. At the edge's own wavevector, the next band of its spin lies 0.40 eV higher. Among the states within 0.1 eV of the edge, that vertical distance falls to about 0.07 eV.", "The magnetic cell is twice as large as the crystal's primitive cell. That folds the bands, so the next band can be the same one, brought from another wavevector.", "The remaining notes are on the crystal's structure and ground state.", "Another structure of this formula, one from the Materials Project in space group P2_1/c, lies 34 meV per atom below the crystal.", "The lowest calculated mixture of competing phases rests on the fitted energy of W, with which that metal's compounds are usually off by 0.1 eV for each of its atoms, and seldom by over 0.3. Alloys and other metal-rich compounds of W are left out in r²SCAN+U, and one of them might lower the mixture."], "on_the_method": {"known_error": "We have no test on magnets or on bands as narrow as its electrons' and holes', whose masses depend strongly on the functional and the U, and whose real carriers often hop as small polarons."}}, "run_times": {"this_property": ["r²SCAN+U single point with band energies, 7 runs (20 atoms, 216 k-points, spin-polarised): from 14 s (bands at 2 k-points) to 70 s (bands at 320 k-points) on 16 vCPUs, summing to 5.2 min.", "BoltzTraP2, band interpolation and Boltzmann transport (20 atoms, 12 bands, 728 irreducible k-points): 34 s on 4 vCPUs (AMD EPYC).", "Together these used 85 vCPU-minutes."]}}